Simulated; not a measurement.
{"formula": "Li4Pa3NpSe8", "space_group": "R-3m", "property": "Bader charges", "method": {"name": "r²SCAN, with Bader's analysis of the density", "program": "our DFT code", "known_error": "In our tests on over 100 crystals, our DFT code's and VASP's mean charges of an element differed by 0.01 e in the median, and by about 0.3 e at most, in perchlorates, where our DFT code's match a calculation with all the electrons."}, "notes": ["A Bader charge is not an oxidation state: in a salt it's usually smaller, and in an alloy it also counts how the atoms share the space.", "Our own script averages the atoms' charges, and gives any maximum of the density on a bond between two like atoms of a non-metal or metalloid to those atoms.", "Electrons between the atoms, as in an electride, count as an atom's unless the density has a maximum there.", "The values leave out spin–orbit coupling.", "The remaining notes are on the crystal's structure and ground state.", "Few compounds of Pa have been made, so a missing competing phase is likelier than usual.", "A partly filled 5f shell has several states in r²SCAN, and a calculation can end in one that is up to 0.1 eV per atom above the lowest, with another gap and another ranking of the magnetic orders.", "The ground state's moments on protactinium and neptunium are the spins alone, without the orbital moments that spin–orbit coupling brings. The real moments on protactinium and neptunium, and their order, may be quite different, or they may vanish.", "r²SCAN puts the filled 5f levels of protactinium and neptunium too high and the empty ones too low, which can close a gap.", "r²SCAN can give a metal moments that are too large, or that the real one lacks, and can choose the wrong order."], "caution": "The crystal's structure or ground state is in some doubt; see the notes after the results.", "values": {"mean_charges_e": {"Li": 0.91, "Pa": 1.84, "Np": 1.67, "Se": -1.35}, "mean_basin_volumes_Å3": {"Li": 4.0, "Pa": 22.5, "Np": 21.9, "Se": 34.2}}, "structure": {"cell": {"a": 8.107, "c": 19.998}, "sites": [["Li", "3a", 0, 0, 0], ["Li", "9e", 0.5, 0, 0], ["Pa", "9d", 0.5, 0, 0.5], ["Np", "3b", 0, 0, 0.5], ["Se", "6c", 0, 0, 0.255], ["Se", "18h", 0.1657, 0.8343, 0.0796]], "relaxed_in": "r²SCAN", "starting_structure": "a calculated one from the Alexandria database"}, "ground_state": {"method": "r²SCAN", "program": "our DFT code", "energy_above_hull_meV_per_atom": 33, "magnetic_order": "antiferromagnetic", "kind_of_order_is_decided_in_this_method": false}, "notes_on_the_results": {"notes": ["The remaining notes are on the crystal's structure and ground state.", "The magnetic order is undecided, since the lowest states are too close to rank with confidence."]}, "run_times": {"this_property": ["Our DFT code, r²SCAN single point with Bader charges (32 atoms, 338 k-points, spin-polarised): 11 min on 16 vCPUs (Intel Xeon)."]}}